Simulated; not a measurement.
{"formula": "Co2VGa", "space_group": "Fm-3m", "property": "surface energy and work function", "of": {"face": "(1 0 0)", "terminations": ["VGa, with 2 Co at 1.43 Å beneath it as cut", "2 Co, with VGa at 1.43 Å beneath it as cut"]}, "method": {"name": "r²SCAN on a slab", "program": "dft", "known_error": "In our r²SCAN tests on four faces of Fe and Ni, work functions were 0.25 to 1.0 eV too low, and Fe's mean surface energy matched measurement; other magnets' are untested."}, "notes": ["Those differ slightly, which adds to the error of any difference between the runs, and can by itself fail a check.", "The slab was started in the crystal's magnetic order, and no other was tried at the face.", "The surface stress is rough: in our test on one face of a metal, it went from 0.8 to 1.9 N/m with the mesh and the thickness.", "The moments are sizes, for each element's outermost atoms, however deep those lie. Each is within a sphere whose radius is about 0.4 of its atom's shortest bond, so a change in that bond at the face changes the value by that alone.", "The cut breaks 24.5 Co–Ga (2.48 Å), 24.5 Co–V (2.48 Å), 12.2 Co–Co (2.86 Å) and 12.2 V–Ga (2.86 Å) bonds per nm², for the two new faces together.", "The slab's two sides differ, so its energy and stress are their means, and any pair of numbers is in the order of the terminations.", "The slab is bare and stoichiometric. A learned potential (PET-OMat) chose its cut and starting positions, from which r²SCAN relaxed it, with its middle held. A reconstruction may have been missed, and no other thickness was tried.", "The remaining notes are on the crystal's structure and ground state.", "r²SCAN can give a metal moments that are too large, or that the real one lacks, and can choose the wrong order."], "caution": "Some of these results are doubtful; see the notes after them.", "structure": {"cell": {"a": 5.718}, "sites": [["Co", "8c", 0.25, 0.25, 0.25], ["V", "4a", 0, 0, 0], ["Ga", "4b", 0.5, 0.5, 0.5]], "relaxed_in": "r²SCAN", "starting_structure": "a measured one from the Crystallography Open Database", "slab": {"atoms": 16, "thickness_A": 11.4, "surface_cell": {"a": 4.04, "b": 4.04, "gamma": 90.0}}}, "values": {"mean_surface_energy_J_per_m2": 2.82, "work_function_eV": [4.14, 4.18], "mean_tensile_surface_stress_averaged_over_directions_N_per_m": 3.0, "outer_atoms_move_out_from_slab_middle_A": [{"V": 0.01, "Ga": 0.02}, {"Co": -0.08}], "moment_within_spheres_of_topmost_atoms_μB": [{"Co": 1.18}, {"Co": 1.26}], "their_moment_within_spheres_in_the_crystal_μB": [{"Co": 1.12}, {"Co": 1.12}]}, "ground_state": {"method": "r²SCAN", "program": "dft", "energy_above_hull_meV_per_atom": 0, "magnetic_order": "ferromagnetic"}, "notes_on_the_results": {"notes": ["The final run, on a finer mesh than the relaxation's, leaves forces of up to 0.17 eV/Å, so the moves are rough.", "Another cut of this face gives 3.0 J/m²."]}, "run_times": {"this_property": ["The learned potential PET-OMat, first guess at the structure, which DFT may not use (4 atoms): 7 s on 4 vCPUs (AMD EPYC).", "The learned potential PET-OMat, screening and relaxations of candidate slabs, 3 runs (at most 96 atoms): from 22 s (1 face) to 55 s (7 faces) on 16 vCPUs, summing to 1.7 min.", "r²SCAN relaxation in a fixed cell, 4 runs (spin-polarised, cell with vacuum): from 25 s (16 atoms, 81 k-points, 4 steps) to 2.4 min (32 atoms, 54 k-points, 7 steps) on 16 vCPUs (AMD EPYC), summing to 5.9 min.", "r²SCAN single point, 8 runs (spin-polarised): from 33 s (16 atoms, 196 k-points, cell with vacuum) to 5.8 min (32 atoms, 112 k-points, cell with vacuum) on 16 vCPUs (AMD EPYC), summing to 15 min.", "r²SCAN single point, 3 runs (4 atoms, spin-polarised): from 61 s (4,508 k-points) to 2.1 min (4,620 k-points) on 4 vCPUs (AMD EPYC), summing to 4.4 min.", "r²SCAN relaxation in a fixed cell, with its SCF unconverged, 2 runs (spin-polarised, cell with vacuum): 3.5 min (16 atoms, 81 k-points) and 25 min (32 atoms, 54 k-points) on 16 vCPUs (AMD EPYC).", "r²SCAN relaxation in a fixed cell (16 atoms, 81 k-points, spin-polarised, cell with vacuum, 5 steps): 9.0 min on 16 vCPUs (AMD EPYC).", "r²SCAN relaxation in a fixed cell (32 atoms, 54 k-points, spin-polarised, cell with vacuum, 8 steps): 87 min on 32 vCPUs (AMD EPYC).", "Together these used 63 vCPU-hours.", "These runs were for 6 cuts of its faces together."]}}